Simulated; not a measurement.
{"formula": "Mn3Pd5Sn2", "space_group": "R-3m", "property": "orbital make-up of the electronic states", "method": {"name": "r²SCAN, with Löwdin's projections of the states", "program": "our DFT code", "known_error": "In our tests on 61 crystals, our DFT code and VASP agreed within 0.05 eV on a centre and 1 point on a share nine times in ten, but another choice of orbitals often changes a share by 10 to 60% of itself, and typically moves a centre by 0.1 eV, or by 0.3 for an early metal's d and 0.7 for a metal's p."}, "notes": ["Our DFT code projects the states on free atoms' orbitals, made orthogonal by Löwdin's method, and our own script averages over energy, so counts and shares are approximate.", "A shell's centre is the mean energy of the middle 80% of its filled states, over all its element's atoms, and its marks are the means around their 10% and 90% points. Its count includes its share of the bonds, so a formally empty shell has one too.", "Energies are from the Fermi level, and states are counted down to −12 eV, or −17 for Sn 5s and Sn 5p. A shell may have gaps between its marks, so its centre is a mean and needn't be a level. Weight in a distant band can pull a mark far out, and the centre too.", "Densities of states are of both spins, and are converged to about 5%, except beside narrow peaks and in dips. Those at the Fermi level are averaged over about 0.1 eV, so beside a steep edge they take in its tail.", "The rest of the states lies in shells that aren't named, such as most elements' outer s, or in no orbital, as between the atoms. Most metals' empty p shells aren't projected on, so their neighbours' counts and shares take in part of that weight.", "These states are calculated without spin–orbit coupling, which would split Sn 5p.", "The remaining notes are on the crystal's structure and ground state.", "r²SCAN can give a metal moments that are too large, or that the real one lacks, and can choose the wrong order."], "structure": {"cell": {"a": 4.493, "c": 55.123}, "sites": [["Mn", "3a", 0, 0, 0], ["Mn", "3b", 0, 0, 0.5], ["Mn", "6c", 0, 0, 0.0994], ["Mn", "6c", 0, 0, 0.3016], ["Pd", "6c", 0, 0, 0.049], ["Pd", "6c", 0, 0, 0.15], ["Pd", "6c", 0, 0, 0.2508], ["Pd", "6c", 0, 0, 0.3497], ["Pd", "6c", 0, 0, 0.4497], ["Sn", "6c", 0, 0, 0.2004], ["Sn", "6c", 0, 0, 0.3994]], "relaxed_in": "r²SCAN", "starting_structure": "a calculated one from the Materials Project"}, "values": {"filled_shells": {"Mn 3d": {"electrons_per_atom": 5.4, "centre_eV": -3.45, "lower_mark_eV": -4.9, "upper_mark_eV": -1.8}, "Pd 4d": {"electrons_per_atom": 9.4, "centre_eV": -3.48, "lower_mark_eV": -5.1, "upper_mark_eV": -1.8}, "Sn 5s": {"electrons_per_atom": 1.4, "centre_eV": -8.4, "lower_mark_eV": -9.8, "upper_mark_eV": -2.5}, "Sn 5p": {"electrons_per_atom": 3.1, "centre_eV": -3.84, "lower_mark_eV": -6.2, "upper_mark_eV": -0.5}}, "states_at_the_fermi_level_per_eV_per_atom": 0.41, "mean_states_per_eV_per_atom_in_ranges_from_the_fermi_level": {"−1.5 to 0 eV": 0.41, "−0.3 to 0 eV": 0.42, "0 to 0.3 eV": 0.4, "0 to 1.5 eV": 0.41}, "shares_at_the_fermi_level_percent": {"Pd 4d": 28, "Sn 5p": 26, "Mn 3d": 21, "Sn 5s": 3, "the rest": 22}, "states_at_the_fermi_level_per_eV_per_atom_of_its_element": {"Mn 3d": 0.28, "Pd 4d": 0.23, "Sn 5s": 0.071, "Sn 5p": 0.53}}, "ground_state": {"method": "r²SCAN", "program": "our DFT code", "energy_above_hull_meV_per_atom": 17, "magnetic_order": "ferrimagnetic"}, "notes_on_the_results": {"notes": ["Within 1.5 eV of the Fermi level the density of states, per eV and atom and averaged over about 0.1 eV, is highest (0.60) at −0.95 eV. Within 1.5 eV of the Fermi level it is lowest (0.23) at −1.30 eV."]}, "run_times": {"this_property": ["Our DFT code, r²SCAN single point with density of states (20 atoms, 9×9×9 k-mesh, 17×17×17 k-mesh for the density of states, spin-polarised): 10 min on 16 vCPUs (Intel Xeon)."]}}